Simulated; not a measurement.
{"formula": "Zr3Ru2Pd", "space_group": "P4/mmm", "property": "Mössbauer parameters", "of": {"nucleus": "99Ru"}, "method": {"name": "r²SCAN", "program": "dft", "known_error": "In our tests its isomer shifts missed 11 measured ones by 0.06 mm/s on average, of a range of 1.9."}, "notes": ["The parameters are for atoms at rest. Velocities are for the γ ray of 89.4 keV. The coupling is eQVzz, for the excited level's tabulated quadrupole moment Q of +231 mb (Stone, IAEA, INDC(NDS)-0833, 2021).", "The isomer shift is against Ru metal, from the density at the nucleus by a straight line that is fitted to the measured shifts of 11 sites. Four of those are complex ions, which we calculated in salts of our own choice. We haven't compared this nucleus's calculated couplings with measured ones."], "caution": "Some of these results are doubtful; see the notes after them.", "structure": {"cell": {"a": 3.232, "c": 10.199}, "sites": [["Zr", "1a", 0, 0, 0], ["Zr", "2g", 0, 0, 0.3233], ["Ru", "2h", 0.5, 0.5, 0.1628], ["Pd", "1d", 0.5, 0.5, 0.5]], "relaxed_in": "r²SCAN", "starting_structure": "a calculated one from the Alexandria database"}, "values": {"sites": {"Ru": {"isomer_shift_mm_per_s": 0.01, "quadrupole_coupling_mm_per_s": 0.1, "Vzz_1e21_V_per_m2": 1.29, "asymmetry": 0, "Vzz_axis": "along c"}}}, "ground_state": {"method": "r²SCAN", "program": "dft", "energy_above_hull_meV_per_atom": 43, "magnetic_order": "none"}, "notes_on_the_results": {"notes": ["At Ru, a coarser mesh of k-points changes the quadrupole coupling by 0.01 mm/s.", "By Löwdin's projections, Ru's d orbitals hold 7.42 electrons, and dxy + dx²−y² − (dxz + dyz)/2 − dz² is −0.06, with z along the axis of Vzz. These counts move charge from anions to cations, so they compare only between sites with like neighbours, and to about 0.03 electron. A positive imbalance makes Vzz more positive, but uneven p orbitals, which aren't counted, often outweigh it."]}, "run_times": {"this_property": ["r²SCAN single point with electric field gradients (6 atoms, 3,888 k-points): 14 s on 16 vCPUs (Intel Xeon).", "r²SCAN single point with electric field gradients (6 atoms, 1,800 k-points): 34 s on 4 vCPUs (Intel Xeon).", "r²SCAN single point (6 atoms, 864 k-points): 25 s on 4 vCPUs (Intel Xeon).", "Together these used 7.7 vCPU-minutes."]}}